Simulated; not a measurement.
{"formula": "ZnGeP2", "space_group": "I-42d", "property": "point defect", "of": {"defect": "interstitial P"}, "method": {"name": "r²SCAN supercell at one k-point, searched from several starting structures in PBEsol, corrected for its size, and set against HSE06's band edges", "program": "VASP 6.6.1, with our DFT code for the band edges and the permittivity, and pydefect 0.10.1 for the correction", "known_error": "This sort of defect wasn't checked systematically, but donors' levels deeper than 0.1 eV were 0.4 eV from measured ones on average, and anion vacancies' 0.6 eV; formation energies were 0.5 eV off for Schottky and Frenkel pairs, nearly all in halides, and a like calculation of neutral oxygen vacancies was 0.8 eV off."}, "notes": ["Charges from +3 to −3 were calculated, in a supercell of 48 atoms whose images lie 10.1 Å apart. There, at one mean-value k-point, away from Γ, VASP relaxed 23 defect structures with PBEsol, and then, with r²SCAN, the best at each charge that the defect held. A relaxation stops, often at its first step in the second functional, once it is predicted to gain under 4 meV more in the first or 8 meV in the second, and that gain is counted. One that runs out of steps may have up to 50 meV left. The size correction (after Kumagai and Oba) uses a static permittivity of 12.1 to 12.4 by axis.", "The remaining notes are on the crystal's structure and ground state.", "The gap in r²SCAN is typically 20 to 30% too narrow, by our tests."], "caution": "The crystal's structure or ground state is in some doubt; see the notes after the results.", "values": {"host_band_gap_eV": 1.89, "stable_charges": [1, 0, -1], "transition_levels": [{"charges": "+1/0", "above_valence_band_eV": 0.89, "below_conduction_band_eV": 1.0}, {"charges": "0/-1", "above_valence_band_eV": 1.0, "below_conduction_band_eV": 0.89}], "formation_energy_with_fermi_level_at_valence_band_top_eV": {"+3": 3.37, "+2": 2.73, "+1": 2.52, "0": 3.4, "-1": 4.4, "-2": 6.92, "-3": 9.11}, "formation_energy_with_fermi_level_in_mid_gap_eV": 3.4, "growth_for_these_energies": {"favours_the_defect": "most", "chemical_potentials_from_elements_at_0_K_eV": {"P": 0.0}, "in_equilibrium_with": ["elemental P"]}, "opposite_growth": {"chemical_potentials_from_elements_at_0_K_eV": {"P": -0.52}, "in_equilibrium_with": ["elemental Ge", "solid Zn₃P₂ from the Materials Project"], "adds_to_formation_energy_eV": 0.52}, "unpaired_electrons": {"+1": 0, "0": 1, "-1": 0}, "capture_of_a_carrier": {"charge_before": -1, "captures": "hole", "zero_phonon_line_eV": 1.0, "relaxation_energy_eV": 0.21, "mean_phonon_energy_meV": 23, "huang_rhys_factor": 9.0, "classical_barrier_to_nonradiative_capture_eV": 0.76, "emission_peak_if_radiative_eV": 0.79, "emission_width_at_300_K_eV": 0.25}}, "structure": {"cell": {"a": 5.447, "c": 10.73}, "sites": [["Zn", "4a", 0, 0, 0], ["Ge", "4b", 0, 0, 0.5], ["P", "8d", 0.2542, 0.25, 0.125]], "relaxed_in": "r²SCAN", "starting_structure": "a measured one from the Crystallography Open Database"}, "ground_state": {"method": "r²SCAN", "program": "our DFT code", "energy_above_hull_meV_per_atom": 0, "magnetic_order": "none"}, "notes_on_the_results": {"notes": ["Aligned by the mean electrostatic potential, HSE06's valence-band top lies 0.29 eV below r²SCAN's, and its conduction-band bottom 0.16 eV above r²SCAN's, whose gap is 1.45 eV with the supercell's settings. Unless it is said below, a deep level stays put while those edges move, so its depth changes by that edge's shift.", "At a charge of −1, it has 1 P at 2.09 Å, 1 Ge at 2.21 Å and 1 Zn at 2.40 Å, and one P atom has moved 0.8 Å away from it. At a charge of 0, with one unpaired electron and 56% of the atoms' spin on two P, it has 1 P at 2.07 Å, 1 Ge at 2.23 Å and 1 Zn at 2.48 Å. At a charge of +1, it has 2 P at 2.15 to 2.19 Å and 1 Zn at 2.23 Å, and one Zn atom has moved 0.9 Å away from it.", "At a charge of −1 the defect can capture a hole from the valence-band top, which frees 1.00 eV. The atoms then move, by 2.8 amu^½ Å in mass-weighted distance, and give 0.21 eV to phonons, so the emission peaks at 0.79 eV. Of that relaxation, 0.03 eV is the correction for the cell's size, mostly for the ions' polarisation beyond it. The motion and its forces are only those within the cell. By the forces that set off that motion, the phonons' mean energy is 23 meV, and so the Huang–Rhys factor is 9.0. That makes the band 0.16 eV wide at half its height in the cold, and 0.25 eV at 300 K. The two states' parabolas cross 0.76 eV up, which is the classical barrier to capture without light. Any error in HSE06's gap passes into these energies. Stiff modes rule the phonons' mean energy, so the Huang–Rhys factor is a lower bound. In our tests in GaN, this method's emission peaks were 0.15 to 0.9 eV too low.", "The size correction reaches 1.9 eV, so the energy at a charge of +3 is less sure. The charge 0 is stable by only 0.06 eV, which is within this method's error, so it may not be stable at all. Each charge's spin was chosen in PBEsol, at a k-point that splits degenerate levels, so a higher one may be the true one. Only its likeliest places were calculated, so a lower one may have been missed. Only the nearest neighbours are listed, so longer bonds may be left out.", "The remaining notes are on the crystal's structure and ground state.", "Learned potentials relaxed some other structures of this formula and put them higher, and DFT didn't calculate them, so one may still be lower."]}, "run_times": {"this_property": ["Our DFT code, r²SCAN single point (8 atoms, 75 k-points): 3 s on 4 vCPUs (AMD EPYC).", "Our DFT code, HSE06 single point with band energies (8 atoms, 5×5×5 k-mesh, bands at 3 k-points): 34 s on 16 vCPUs (AMD EPYC).", "Our DFT code, r²SCAN single point with band energies (8 atoms, 147 k-points, bands at 4 k-points): 4 s on 4 vCPUs (AMD EPYC).", "Our DFT code, r²SCAN DFPT Γ-point phonons, permittivity and Born charges with their ground state (8 atoms, 5×5×5 k-mesh, 6×6×6 k-mesh for the field's response in a reduced basis): 2.2 min on 16 vCPUs (Intel Xeon).", "pydefect, finite-size charge corrections, 34 runs: 2 to 3 s each on 4 vCPUs, summing to 70 s.", "Its runs, timed or not, include those on the perfect crystal, and any on an element, but not those behind its hull of competing phases."]}}